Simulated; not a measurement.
{"formula": "TaVB2", "space_group": "Amm2", "property": "electric field gradients and quadrupole couplings", "method": {"name": "r²SCAN", "program": "dft", "known_error": "In our tests on 74 crystals, 83 quadrupole couplings of various elements lay typically 10% from the measured ones, and within 25% four times in five, though small ones can be far off."}, "notes": ["The gradients are for atoms at rest. Vzz is the tensor's principal value of largest size. A coupling is the size of eQVzz/h, for the isotope's tabulated quadrupole moment Q (Stone, IAEA, INDC(NDS)-0833, 2021). A site's number counts its element's sites in the structure's order.", "Spin–orbit coupling is left out, which can move the gradients at and beside Ta. In our tests it moved some heavy elements' by next to nothing, and Bi's in Bi₂Se₃ by over half."], "caution": "Some of these results are doubtful; see the notes after them.", "structure": {"cell": {"a": 3.06, "b": 3.171, "c": 8.381}, "sites": [["Ta", "2a", 0, 0, 0], ["V", "2b", 0.5, 0, 0.2925], ["B", "2a", 0, 0, 0.7135], ["B", "2b", 0.5, 0, 0.5943]], "relaxed_in": "r²SCAN", "starting_structure": "a calculated one from the Alexandria database"}, "values": {"sites": {"Ta": {"Vzz_1e21_V_per_m2": 6.23, "asymmetry": 0.34, "isotope": "181Ta", "quadrupole_coupling_size_MHz": 477, "highest_NQR_line_MHz": 101}, "V": {"Vzz_1e21_V_per_m2": 1.51, "asymmetry": 0.88, "isotope": "51V", "quadrupole_coupling_size_MHz": 1.89, "highest_NQR_line_MHz": 0.372}, "B1": {"Vzz_1e21_V_per_m2": 0.26, "asymmetry": 0.35, "Vzz_axis": "along a", "isotope": "11B", "quadrupole_coupling_size_MHz": 0.26, "highest_NQR_line_MHz": 0.133}, "B2": {"Vzz_1e21_V_per_m2": -0.31, "asymmetry": 0.34, "Vzz_axis": "along b", "isotope": "11B", "quadrupole_coupling_size_MHz": 0.305, "highest_NQR_line_MHz": 0.155}}}, "ground_state": {"method": "r²SCAN", "program": "dft", "energy_above_hull_meV_per_atom": 30, "magnetic_order": "none"}, "notes_on_the_results": {"notes": ["By Löwdin's projections, B1's p orbital along the axis of Vzz holds 0.83 electrons, and the two across it 0.94 each on average; B2's p orbital along the axis of Vzz holds 0.96 electrons, and the two across it 0.88 each on average. These counts move charge from anions to cations, so they compare only between sites with like neighbours, and to about 0.03 electron. In our tests an imbalance of under 0.2 electron followed the gradient poorly.", "At Ta and V, a coarser mesh of k-points may change the gradient by up to a quarter, or by 0.04 × 10²¹ V/m² where it is small.", "Where the asymmetry is near 1, Vzz's sign and axis say little."]}, "run_times": {"this_property": ["r²SCAN single point with electric field gradients, 2 runs (4 atoms): 15 s (9,600 k-points) and 31 s (25,000 k-points) on 16 vCPUs (AMD EPYC).", "r²SCAN single point (4 atoms, 5,400 k-points): 31 s on 4 vCPUs (AMD EPYC).", "Together these used 14 vCPU-minutes."]}}